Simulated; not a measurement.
{"formula": "BaSnO3", "space_group": "Pm-3m", "property": "point defect", "of": {"defect": "O vacancy"}, "method": {"name": "HSE06 supercell at one k-point, with the atoms relaxed from where r²SCAN left them after a search in PBEsol, and corrected for its size, with r²SCAN's changes of energy in a larger supercell of 130 atoms", "program": "VASP 6.6.1, with our DFT code for the band gap and the permittivities, and pydefect 0.10.1 for the correction", "known_error": "Seven anion vacancies' levels were 0.5 eV from measured ones on average; those tests had no larger supercell and no relaxation in the hybrid."}, "notes": ["Charges from +2 to 0 were calculated, in a supercell of 60 atoms whose images lie 10.1 Å apart. There, at one mean-value k-point, away from Γ, VASP relaxed seven defect structures with PBEsol, and then, with r²SCAN, the best at each charge that the defect held. A relaxation stops, often at its first step in the second functional, once it is predicted to gain under 4 meV more in the first or 8 meV in the second, and that gain is counted. One that runs out of steps may have up to 50 meV left. The size correction (after Kumagai and Oba) uses a static permittivity of 18.3.", "The remaining notes are on the crystal's structure and ground state.", "The gap of an oxide of Zn, Cd, In or tetravalent Sn in r²SCAN is often half the real one."], "caution": "Some of these results are doubtful; see the notes after them.", "structure": {"cell": {"a": 4.131}, "sites": [["Ba", "1a", 0, 0, 0], ["Sn", "1b", 0.5, 0.5, 0.5], ["O", "3c", 0, 0.5, 0.5]], "relaxed_in": "r²SCAN", "starting_structure": "a measured one from the Crystallography Open Database"}, "values": {"host_band_gap_eV": 2.51, "stable_charges": [2, 1, 0], "further_charges_may_be_stable": true, "transition_levels": [{"charges": "+2/+1", "above_valence_band_eV": 2.41, "below_conduction_band_eV": 0.1}, {"charges": "+1/0", "above_valence_band_eV": 2.51, "below_conduction_band_eV": 0.01}]}, "ground_state": {"method": "r²SCAN", "program": "our DFT code", "energy_above_hull_meV_per_atom": 0, "magnetic_order": "none"}, "notes_on_the_results": {"notes": ["VASP then relaxed the perfect cell and three of the defect's structures in HSE06, on the same lattice. The perfect cell's atoms hardly moved. The valence-band top is the perfect cell's highest level, moved by r²SCAN's step from its k-point to the true top, and the gap of 2.5 eV is HSE06's by our DFT code. These values leave out spin–orbit coupling, which hardly changes the ground state's gap.", "With r²SCAN, VASP also relaxed the states that are stable or nearly so in a larger supercell, of 130 atoms whose images lie 13.1 Å apart, and corrected them likewise. That changed their energies by −0.09 eV at +2, −0.14 eV at +1 and −0.23 eV at 0. HSE06 wasn't run in that cell, and its energies at those charges are given the same changes.", "As the Fermi level rises through the gap, the defect's charge goes from +2 to +1, then 0. (+2/+1) lies 2.41 eV above the valence-band top and 0.10 eV below the conduction-band bottom. (+1/0) lies 2.51 eV above the valence-band top and 0.01 eV below the conduction-band bottom. No negative state was found to be stable in the gap.", "Counting from the valence-band top, the study from r²SCAN's energies, in the same gap, has (+2/+1) at 2.32 eV; (+1/0) at 2.47 eV.", "At a charge of +2, its 2 nearest Sn (at first 2.07 Å away) move about 0.2 Å outwards. At a charge of +1, with one unpaired electron, its 2 nearest Sn (at first 2.07 Å away) move about 0.1 Å outwards. At a charge of 0, its 2 nearest Sn (at first 2.07 Å away) move about 0.05 Å inwards.", "The defect's own relaxation in HSE06 gained 0.02 eV at +2, 0.01 eV at +1 and 0.00 eV at 0.", "No run was made at a negative charge, since the search stops where PBEsol shows no level of the defect's own for more electrons, so such a state isn't ruled out.", "The charge +1 is stable by only 0.05 eV, which is within this method's error, so it may not be stable at all. HSE06 often makes so wide a gap too narrow, by a few tenths of an eV or, in the widest, by over 2 eV, so levels may lie further from one edge or both than is given, and one just inside the true gap may be missed."]}, "run_times": {"this_property": ["Our DFT code, r²SCAN single point (5 atoms, 128 k-points): 4 s on 4 vCPUs (AMD EPYC).", "Our DFT code, HSE06 single point (5 atoms, 128 k-points): 8 s on 16 vCPUs (AMD EPYC).", "Our DFT code, r²SCAN single point with band energies (5 atoms, 256 k-points, bands at 4 k-points): 4 s on 4 vCPUs (AMD EPYC).", "Our DFT code, r²SCAN DFPT Γ-point phonons, permittivity and Born charges with their ground state (5 atoms, 256 k-points, further k-points of its own for the field's response): 19 s on 4 vCPUs (AMD EPYC).", "pydefect, finite-size charge corrections, 10 runs: 2 to 4 s each on 4 vCPUs, summing to 25 s.", "Its runs, timed or not, include those on the perfect crystal, and the semilocal search for the defect's structures."]}}